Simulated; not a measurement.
{"formula": "CsCrSnCl6", "space_group": "P312", "property": "altermagnetism and spin splitting", "method": {"name": "r²SCAN+U+rVV10 (U = 1 eV on Cr)", "program": "dft", "known_error": "Its classing of a given order agreed with a second analysis for all 137 antiferromagnets in our tests, so it is as sure as the calculated order and structure."}, "notes": ["These values belong to the calculated collinear order, which may well not be the real one, and another order would have others.", "The values leave out spin–orbit coupling.", "The remaining notes are on the crystal's structure and ground state.", "In our tests on five chlorides and bromides, the gap in r²SCAN with a U was up to 1.5 eV too narrow.", "r²SCAN+U+rVV10 can choose the wrong magnetic order, or give one to a crystal that really has none."], "values": {"is_altermagnet": false, "largest_spin_moment_within_a_sphere_μB": 2.73}, "structure": {"cell": {"a": 6.844, "c": 7.421}, "sites": [["Cs", "1a", 0, 0, 0], ["Cr", "1d", "1/3", "2/3", 0.5], ["Sn", "1f", "2/3", "1/3", 0.5], ["Cl", "6l", 0.0507, 0.3903, 0.3124]], "relaxed_in": "r²SCAN+U+rVV10 (U = 1 eV on Cr)", "starting_structure": "a calculated one from the Alexandria database"}, "ground_state": {"method": "r²SCAN+U+rVV10", "program": "dft", "energy_above_hull_meV_per_atom": 82, "magnetic_order": "antiferromagnetic"}, "notes_on_the_results": {"notes": ["In the calculated order, spins are opposed in 2/3 of the Cr–Cr pairs at 6.84 Å and in all at 7.42 Å. The real crystal's pattern can be another.", "It isn't an altermagnet, since a translation takes one spin's atoms to the other's, which makes the two spins' bands the same at every k-point. None of the orders that were searched is one."]}}